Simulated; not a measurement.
{"material": "Fm-3m Al(110) on P6₃22 Ni₃N(0001)", "family": "joints between two conductors", "design": {"substrate": "Ni3N", "film": "Al", "fit": 1}, "method": "One abrupt interface between two stoichiometric slabs in vacuum, at 0 K, with the film strained to the substrate. Indices are on the axes of each space group's standard setting. Each crystal was relaxed beforehand in r²SCAN+rVV10 in VASP. The learned potential PET-MAD ranked its faces and endings, and with D3 chose the arrangement, and but for magnetic metals and some other magnets set the film's thinning and inner displacements and each slab's far face, which DFT holds as they are. r²SCAN+rVV10 in our DFT code (PAW, 480 eV, dipole correction) relaxed up to 6 Å on each side of the interface, and the same atoms of each slab alone, for up to three pairs of endings. The values are those of the pair with the highest work of separation less the cost of its two cuts, which is the potential's less what the bare slabs gain in DFT.", "check_against_measurements": {"summary": "The works were compared with published values for 30 pairs. The 6 pairs of solid elements, whose values rest on estimated surface energies, were 0.27 J/m² off (root mean square), but the 24 of a metal on a carbide, nitride or boride, mostly measured as liquid drops and then raised by 28% (the median by which the solid metals' calculated surface energies exceed their liquids' measured surface tensions), were 1.3 J/m² too high on average, and their differences hardly beat predicting none (1.15 against 1.26 J/m²). The work functions of 41 faces, nearly all of elements, were 0.31 eV off, and 0.11 eV too low on average. Works between other compounds, and the distance, are unchecked. About a fifth of the library was added after this comparison: most of its magnets, ordered alloys and semimetals, every crystal of over 24 atoms, and those with Pr, Nd or a noble gas.", "properties": {"work of separation": {"bar": "missed, with an error in a change of 1.18 J/m², against a bar of 0.45 and 1.44 for predicting no change", "least_change_taken_as_resolved": "1.45 J/m²"}, "contact potential": {"bar": "missed, with an error in a change of 0.41 eV, against a bar of 0.30 and 0.82 for predicting no change", "least_change_taken_as_resolved": "0.45 eV"}}}, "warnings": ["Nothing tests how far the two crystals would react in time, or whether this interface could be grown. Other faces, endings or oxygen contents can give very different values."], "caution": "Some of these results are doubtful; see the notes after them.", "substrate": {"formula": "Ni3N", "space_group": "P6_322", "lattice_lengths_A": [4.57, 4.57, 4.228], "face": "(0001)", "cells_in_the_ending": 1, "outer_planes_before_relaxing": "N, Ni₃ at 1.1 Å, N at 2.1 Å", "on_the_relaxed_bare_face": "each element's outermost atom lies at a depth of 0.0 Å for N and 0.9 Å for Ni", "bare_work_function_eV": 5.63}, "film": {"formula": "Al", "space_group": "Fm-3m", "lattice_lengths_A": [3.978, 3.978, 3.978], "face": "(110)", "cells_in_the_ending": 1, "outer_planes_before_relaxing": "Al, Al at 1.4 Å, Al at 2.8 Å", "note": "The lattice lengths are the unstrained crystal's, and the bare levels the strained film's.", "bare_work_function_eV": 4.26}, "fit": "8 cells of Al(110) on 5 of Ni₃N(0001), with [001] along [1-100], in 90.4 Å² and 192 atoms; the film is strained by +1.6% and −0.5% in the plane and −0.1% along its normal", "values": {"work_of_separation_J_per_m2": 3.96, "shortest_distance_across_A": 1.83, "contact_potential_eV": -1.37}, "standard_errors": {"work_of_separation_J_per_m2": 0.01, "contact_potential_eV": 0.17, "shortest_distance_across_A": 0.21}, "definitions": {"work_of_separation_J_per_m2": "The energy to part the interface into two relaxed slabs, with the film still strained.", "shortest_distance_across_A": "The shortest distance between an atom of the substrate and one of the film.", "contact_potential_eV": "The film's work function less the substrate's, on the bare faces that join.", "standard_errors": "Rough allowances for tied endings, a field in a slab, charge in r²SCAN's bands or a semimetal's gap on the k-mesh. They aren't statistical, and leave out the method's own error."}, "search": ["the learned potential PET-MAD, with D3's dispersion, relaxed 32 placings of 2 pairs of endings, and has a work of separation of 4.08 J/m² for this one", "Ni₃N ends, before relaxing and in one cell of its face, in N, Ni₃ at 1.1 Å, N at 2.1 Å"], "other_endings": ["in the same DFT with Ni₃N ending in Ni₃, N at 1.1 Å, Ni₃ at 2.1 Å, which ranks 0.02 J/m² behind: contact potential −1.03 eV and work of separation 3.93 J/m², with a bare work function of 5.29 eV for Ni₃N and Al–Ni nearest across (its joined cell's furthest atom, of Ni, moved 1.59 Å; less sure, for a rearranged joined cell and the start of a reaction or of mixing)", "another pair of endings ties with the first, in this ranking or in the potential's alone, so its values could have come first"], "bonding": "shortest distance across 1.83 Å (Al–N, the film's atom first); contacts within 1.17 times their covalent radii and 0.7 Å of both atoms' shortest: Al–N 19.9 per nm² at 1.83–1.92 Å, Al–Ni 23.2 per nm² at 2.29–2.57 Å", "structure": {"cell_A": [[0.0, 7.916, 0.0], [-11.426, -3.958, 0.0], [0.0, 0.0, 38.4]], "symbols": "Ni Ni Ni N Ni Ni Ni N Ni Ni Ni N Ni Ni Ni N Ni Ni Ni N Ni Ni Ni N Ni Ni Ni N Ni Ni Ni N Ni Ni Ni N Ni Ni Ni N Ni Ni Ni N Ni Ni Ni N Ni Ni Ni N Ni Ni Ni N Ni Ni Ni N Ni Ni Ni N Ni Ni Ni N Ni Ni Ni N Ni Ni Ni N Ni Ni Ni N Ni Ni Ni N Ni Ni Ni N Ni Ni Ni N Ni Ni Ni N Ni Ni Ni N Ni Ni Ni N Ni Ni Ni N Ni Ni Ni N Ni Ni Ni N Ni Ni Ni N Al Al Al Al Al Al Al Al Al Al Al Al Al Al Al Al Al Al Al Al Al Al Al Al Al Al Al Al Al Al Al Al Al Al Al Al Al Al Al Al Al Al Al Al Al Al Al Al Al Al Al Al Al Al Al Al Al Al Al Al Al Al Al Al Al Al Al Al Al Al Al Al", "substrate_atoms": 120, "positions_from_the_learned_potential_A": [[-6.04, -0.06, 7.19], [-10.64, 2.71, 7.18], [-8.45, 1.3, 7.18], [-6.86, 1.32, 8.01], [-9.9, 1.3, 9.2], [-7.61, 2.65, 9.2], [-7.63, 0.01, 9.2], [-9.14, 2.64, 10.24], [-6.07, 0.0, 11.29], [-10.68, 2.66, 11.29], [-8.39, 1.3, 11.29], [-6.86, 1.32, 12.34], [-9.91, 1.27, 13.4], [-7.63, 2.65, 13.38], [-7.66, -0.0, 13.38], [-9.16, 2.62, 14.44], [-5.99, -0.01, 15.41], [-10.67, 2.65, 15.53], [-8.42, 1.25, 15.48], [-6.83, 1.3, 16.44], [-9.81, 1.29, 17.63], [-7.57, 2.66, 17.39], [-7.5, -0.1, 17.41], [-8.27, 1.49, 20.41], [-1.47, -0.06, 7.19], [-6.07, 2.71, 7.18], [-3.88, 1.3, 7.18], [-2.29, 1.32, 8.01], [-5.33, 1.3, 9.2], [-3.03, 2.65, 9.2], [-3.06, 0.01, 9.2], [-4.57, 2.64, 10.24], [-1.5, 0.0, 11.29], [-6.11, 2.66, 11.29], [-3.82, 1.3, 11.29], [-2.29, 1.32, 12.34], [-5.3, 1.31, 13.36], [-3.01, 2.68, 13.39], [-3.06, -0.0, 13.4], [-4.54, 2.65, 14.42], [-1.54, -0.01, 15.57], [-6.11, 2.69, 15.39], [-3.77, 1.34, 15.49], [-2.29, 1.32, 16.67], [-5.3, 1.45, 17.45], [-3.11, 2.52, 17.83], [-3.26, -0.01, 17.59], [-3.39, 2.73, 19.82], [-3.76, 3.9, 7.19], [-8.36, -1.25, 7.18], [-6.17, 5.26, 7.18], [-4.57, 5.28, 8.01], [-7.62, 5.26, 9.2], [-5.32, -1.31, 9.2], [-5.35, 3.96, 9.2], [-6.86, -1.32, 10.24], [-3.78, 3.96, 11.29], [-8.39, -1.3, 11.29], [-6.11, 5.25, 11.29], [-4.57, 5.28, 12.34], [-7.6, 5.24, 13.37], [-5.31, -1.29, 13.37], [-5.35, 3.96, 13.38], [-6.86, -1.32, 14.42], [-3.78, 3.93, 15.54], [-8.4, -1.34, 15.45], [-6.1, 5.27, 15.45], [-4.55, 5.29, 16.57], [-7.63, 5.06, 17.55], [-5.45, -1.46, 17.63], [-5.48, 4.0, 17.53], [-6.65, -0.81, 19.16], [-8.33, 3.9, 7.19], [-1.5, 2.71, 7.18], [-10.74, -2.66, 7.18], [-9.14, -2.64, 8.01], [-0.76, 1.3, 9.2], [-9.89, -1.31, 9.2], [-9.92, 3.96, 9.2], [-0.0, 2.64, 10.24], [-8.35, 3.96, 11.29], [-1.54, 2.66, 11.29], [-10.68, -2.66, 11.29], [-9.14, -2.64, 12.34], [-0.77, 1.3, 13.42], [-9.92, -1.31, 13.4], [-9.95, 3.96, 13.39], [-0.03, 2.64, 14.48], [-8.4, 3.97, 15.43], [-1.54, 2.67, 15.58], [-10.7, -2.66, 15.53], [-9.17, -2.62, 16.58], [-0.68, 1.34, 17.58], [-9.77, -1.22, 17.63], [-9.84, 3.87, 17.59], [-10.99, -2.46, 20.61], [-10.61, -0.06, 7.19], [-3.79, -1.25, 7.18], [-1.6, 5.26, 7.18], [-0.0, 5.28, 8.01], [-3.05, 5.26, 9.2], [-0.75, 6.6, 9.2], [-0.78, 3.96, 9.2], [-2.29, 6.6, 10.24], [-10.64, 0.0, 11.29], [-3.82, -1.3, 11.29], [-1.54, 5.25, 11.29], [0.0, 5.28, 12.34], [-3.03, 5.26, 13.41], [-0.75, 6.62, 13.4], [-0.79, 3.96, 13.41], [-2.28, 6.6, 14.47], [-10.68, -0.01, 15.55], [-3.83, -1.29, 15.47], [-1.48, 5.29, 15.52], [-11.4, 1.36, 16.67], [-2.95, 5.37, 17.48], [-0.75, 6.68, 17.7], [-0.76, 3.96, 17.67], [-2.53, 5.53, 20.62], [-10.95, -0.58, 31.22], [-0.95, 5.36, 29.91], [-10.95, 3.38, 28.44], [-0.95, 5.36, 27.08], [-10.95, -0.58, 25.65], [-0.97, 5.35, 24.28], [-10.94, -0.56, 22.91], [-0.93, 5.34, 21.56], [-11.1, -0.91, 19.55], [-10.95, 3.37, 31.22], [-0.95, 1.4, 29.91], [-10.95, -0.58, 28.44], [-0.95, 1.4, 27.08], [-10.95, 3.38, 25.65], [-0.93, 1.38, 24.35], [-10.96, 3.31, 22.94], [-1.0, 1.27, 21.73], [-11.15, 3.92, 19.5], [-2.38, 3.37, 31.22], [-3.81, 5.36, 29.91], [-2.38, -0.58, 28.44], [-3.81, 5.36, 27.08], [-2.38, 3.38, 25.65], [-3.83, 5.35, 24.24], [-2.36, 3.29, 22.94], [-4.21, 5.39, 21.44], [-2.27, 4.11, 19.43], [-2.38, -0.58, 31.22], [-3.81, 1.4, 29.91], [-2.38, 3.38, 28.44], [-3.81, 1.4, 27.08], [-2.38, -0.58, 25.65], [-3.88, 1.39, 24.2], [-2.47, -0.58, 22.92], [-3.55, 1.46, 21.19], [-2.34, 7.04, 19.52], [-5.23, 3.37, 31.22], [-6.66, 5.36, 29.91], [-5.23, -0.58, 28.44], [-6.66, 5.36, 27.08], [-5.24, 3.38, 25.65], [-6.62, 5.39, 24.19], [-5.26, 3.36, 22.78], [-6.46, 5.29, 19.68], [-5.2, 2.83, 19.49], [-5.23, -0.58, 31.22], [-6.66, 1.4, 29.91], [-5.23, 3.38, 28.44], [-6.66, 1.4, 27.08], [-5.24, -0.58, 25.65], [-6.68, 1.41, 24.23], [-5.29, -0.48, 22.7], [-6.66, 1.51, 21.4], [-5.03, 0.09, 19.41], [-8.09, 3.37, 31.22], [-9.52, -2.56, 29.91], [-8.09, -0.58, 28.44], [-9.52, -2.56, 27.08], [-8.09, 3.38, 25.65], [-9.52, -2.54, 24.22], [-8.08, 3.5, 22.85], [-9.18, -2.53, 21.2], [-8.46, 3.15, 19.46], [-8.09, -0.58, 31.22], [-9.52, 1.4, 29.91], [-8.09, 3.38, 28.44], [-9.52, 1.4, 27.08], [-8.09, -0.58, 25.65], [-9.47, 1.39, 24.23], [-8.07, -0.65, 22.8], [-9.78, 1.42, 21.49], [-8.42, -0.18, 19.52]], "relaxed_positions_A": [[-6.04, -0.06, 7.19], [-10.64, 2.71, 7.18], [-8.45, 1.3, 7.18], [-6.86, 1.32, 8.01], [-9.9, 1.3, 9.2], [-7.61, 2.65, 9.2], [-7.63, 0.01, 9.2], [-9.14, 2.64, 10.24], [-6.07, 0.0, 11.29], [-10.68, 2.66, 11.29], [-8.39, 1.3, 11.29], [-6.86, 1.32, 12.34], [-9.91, 1.28, 13.4], [-7.63, 2.65, 13.38], [-7.65, -0.0, 13.37], [-9.16, 2.62, 14.44], [-6.02, 0.0, 15.4], [-10.67, 2.65, 15.54], [-8.42, 1.26, 15.48], [-6.83, 1.31, 16.46], [-9.79, 1.28, 17.6], [-7.54, 2.67, 17.43], [-7.49, -0.09, 17.43], [-8.28, 1.48, 20.51], [-1.47, -0.06, 7.19], [-6.07, 2.71, 7.18], [-3.88, 1.3, 7.18], [-2.29, 1.32, 8.01], [-5.33, 1.3, 9.2], [-3.03, 2.65, 9.2], [-3.06, 0.01, 9.2], [-4.57, 2.64, 10.24], [-1.5, 0.0, 11.29], [-6.11, 2.66, 11.29], [-3.82, 1.3, 11.29], [-2.29, 1.32, 12.34], [-5.3, 1.31, 13.37], [-3.0, 2.68, 13.39], [-3.05, 0.0, 13.4], [-4.53, 2.65, 14.42], [-1.54, 0.0, 15.57], [-6.1, 2.67, 15.39], [-3.76, 1.36, 15.5], [-2.29, 1.34, 16.69], [-5.3, 1.42, 17.46], [-3.1, 2.52, 17.86], [-3.24, 0.0, 17.6], [-3.44, 2.78, 19.87], [-3.76, 3.9, 7.19], [-8.36, -1.25, 7.18], [-6.17, 5.26, 7.18], [-4.57, 5.28, 8.01], [-7.62, 5.26, 9.2], [-5.32, -1.31, 9.2], [-5.35, 3.96, 9.2], [-6.86, -1.32, 10.24], [-3.78, 3.96, 11.29], [-8.39, -1.3, 11.29], [-6.11, 5.25, 11.29], [-4.57, 5.28, 12.34], [-7.61, 5.24, 13.37], [-5.31, -1.3, 13.37], [-5.34, 3.96, 13.38], [-6.86, -1.33, 14.41], [-3.78, 3.95, 15.52], [-8.4, -1.34, 15.46], [-6.09, 5.27, 15.45], [-4.54, 5.29, 16.58], [-7.63, 5.08, 17.54], [-5.44, -1.45, 17.63], [-5.45, 4.0, 17.52], [-6.66, -0.8, 19.21], [-8.33, 3.9, 7.19], [-1.5, 2.71, 7.18], [-10.74, -2.66, 7.18], [-9.14, -2.64, 8.01], [-0.76, 1.3, 9.2], [-9.89, -1.31, 9.2], [-9.92, 3.96, 9.2], [-0.0, 2.64, 10.24], [-8.35, 3.96, 11.29], [-1.54, 2.66, 11.29], [-10.68, -2.66, 11.29], [-9.14, -2.64, 12.34], [-0.77, 1.3, 13.43], [-9.92, -1.31, 13.41], [-9.94, 3.96, 13.39], [-0.03, 2.64, 14.49], [-8.4, 3.96, 15.45], [-1.55, 2.69, 15.58], [-10.69, -2.66, 15.53], [-9.17, -2.63, 16.59], [-0.68, 1.35, 17.58], [-9.76, -1.24, 17.64], [-9.84, 3.89, 17.61], [-10.96, -2.46, 20.69], [-10.61, -0.06, 7.19], [-3.79, -1.25, 7.18], [-1.6, 5.26, 7.18], [-0.0, 5.28, 8.01], [-3.05, 5.26, 9.2], [-0.75, 6.6, 9.2], [-0.78, 3.96, 9.2], [-2.29, 6.6, 10.24], [-10.64, 0.0, 11.29], [-3.82, -1.3, 11.29], [-1.54, 5.25, 11.29], [0.0, 5.28, 12.34], [-3.03, 5.27, 13.41], [-0.75, 6.62, 13.41], [-0.78, 3.97, 13.42], [-2.27, 6.6, 14.48], [-10.68, -0.0, 15.55], [-3.84, -1.27, 15.48], [-1.48, 5.29, 15.54], [-11.39, 1.37, 16.69], [-2.96, 5.37, 17.5], [-0.75, 6.67, 17.73], [-0.76, 3.98, 17.69], [-2.5, 5.54, 20.71], [-10.96, -0.6, 31.36], [-0.96, 5.34, 30.05], [-10.96, 3.36, 28.59], [-0.96, 5.34, 27.22], [-10.96, -0.6, 25.79], [-1.0, 5.32, 24.38], [-10.97, -0.6, 23.05], [-0.9, 5.3, 21.63], [-11.12, -0.95, 19.55], [-10.96, 3.36, 31.36], [-0.96, 1.38, 30.05], [-10.96, -0.6, 28.59], [-0.96, 1.38, 27.22], [-10.96, 3.36, 25.79], [-0.95, 1.36, 24.45], [-10.95, 3.29, 23.05], [-1.0, 1.26, 21.78], [-11.18, 4.0, 19.49], [-2.39, 3.36, 31.36], [-3.82, 5.34, 30.05], [-2.39, -0.6, 28.59], [-3.82, 5.34, 27.22], [-2.39, 3.36, 25.79], [-3.86, 5.34, 24.31], [-2.37, 3.27, 23.03], [-4.24, 5.35, 21.43], [-2.29, 4.14, 19.47], [-2.39, -0.6, 31.36], [-3.82, 1.38, 30.05], [-2.39, 3.36, 28.59], [-3.82, 1.38, 27.22], [-2.39, -0.6, 25.79], [-3.88, 1.38, 24.31], [-2.46, -0.59, 23.02], [-3.56, 1.48, 21.22], [-2.37, 7.03, 19.55], [-5.25, 3.36, 31.36], [-6.68, 5.34, 30.05], [-5.25, -0.6, 28.59], [-6.68, 5.34, 27.22], [-5.25, 3.36, 25.79], [-6.63, 5.37, 24.33], [-5.28, 3.35, 22.88], [-6.46, 5.3, 19.68], [-5.25, 2.81, 19.47], [-5.25, -0.6, 31.36], [-6.68, 1.38, 30.05], [-5.25, 3.36, 28.59], [-6.68, 1.38, 27.22], [-5.25, -0.6, 25.79], [-6.69, 1.38, 24.32], [-5.26, -0.51, 22.79], [-6.63, 1.5, 21.43], [-5.02, 0.08, 19.44], [-8.1, 3.36, 31.36], [-9.53, -2.58, 30.05], [-8.1, -0.6, 28.59], [-9.53, -2.58, 27.22], [-8.1, 3.36, 25.79], [-9.53, -2.57, 24.35], [-8.11, 3.49, 22.98], [-9.14, -2.57, 21.21], [-8.49, 3.09, 19.49], [-8.1, -0.6, 31.36], [-9.53, 1.38, 30.05], [-8.1, 3.36, 28.59], [-9.53, 1.38, 27.22], [-8.1, -0.6, 25.79], [-9.48, 1.37, 24.37], [-8.09, -0.71, 22.92], [-9.72, 1.36, 21.65], [-8.43, -0.16, 19.53]], "largest_force_eV_per_A": 0.027}, "notes_on_the_results": {"warnings": ["The joined cell has rearranged, moving an atom of N in Ni₃N by 2.4 Å and an atom of Al in Al by 1.9 Å, and another search could end elsewhere.", "The crystals have begun to react or mix, and the values include that. These atoms have lost at least half of their shortest bonds to their own crystal, and are bonded to the other: 12 Ni of Ni₃N (from N to Al) and 4 N of Ni₃N (from Ni to Al)."]}, "run_times": ["structure search with the learned potential PET-MAD and D3 (192 atoms): 439 s on 16 vCPUs (Intel Xeon).", "r²SCAN+rVV10 relaxation of a slab in our DFT code, 5 runs (72 to 192 atoms): 55 to 496 s each on 16 vCPUs (AMD EPYC, Intel Xeon).", "r²SCAN+rVV10 single point of a slab in our DFT code, 5 runs (72 to 192 atoms): 72 to 613 s each on 16 vCPUs (Intel Xeon)."]}